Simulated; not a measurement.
{"formula": "CoIn2TeO8", "space_group": "Cmmm", "property": "magnetic ground state among collinear orders", "method": {"name": "r²SCAN+U (U = 2.3 eV on Co)", "program": "dft", "known_error": "On oxides and halides with a U in our tests, it told rightly whether a magnet has a net moment or is an antiferromagnet in 158 of 184, missed measured ordered moments by 0.3 μB on average, and gave an order to 10 of 11 that really have none. Its competing phases and elements may have used one too. Put on one zero, their energies agreed within 0.13 meV per atom in nine of ten, but about one magnetic run in fifty ended in another state."}, "notes": ["The moments are spins alone, and a site's is that within a sphere whose radius is about 0.4 of its atom's shortest bond.", "A label such as O1 counts that element's sites, in the structure's order.", "The values with spin–orbit coupling rest on a further run, with no atom moved and the spins started along c. All the others leave it out."], "caution": "Some of these results are doubtful; see the notes after them.", "structure": {"cell": {"a": 6.502, "b": 6.831, "c": 6.328}, "sites": [["Co", "2a", 0, 0, 0], ["In", "4l", 0, 0.5, 0.2456], ["Te", "2d", 0, 0, 0.5], ["O", "4g", 0.2763, 0, 0], ["O", "4h", 0.2918, 0, 0.5], ["O", "8n", 0, 0.1821, 0.2625]], "relaxed_in": "r²SCAN+U (U = 2.3 eV on Co)", "starting_structure": "a guess, made by putting other elements into a known structure and scaling its cell"}, "values": {"magnetic_order": "antiferromagnetic", "kind_of_order_is_decided_in_this_method": false, "net_moment_μB_per_formula_unit": 0.0, "site_moments_μB": {"Co": [2.45, -2.45], "O1": [0.11, -0.11]}, "with_spin_orbit": {"sizes_of_spin_moments_μB": {"Co": 2.44}}, "without_it_on_the_same_k_points": {"sizes_of_spin_moments_μB": {"Co": 2.44}}, "list_of_orders": [{"order": "the ground state's order (spins opposed in all of the Co–Co pairs at 4.72 Å and none at 6.33 Å)", "energy_meV_per_magnetic_atom": -0.6}, {"order": "parallel spins", "energy_meV_per_magnetic_atom": 0}, {"order": "spins opposed in all of the Co–Co pairs at 4.72 Å and all at 6.33 Å", "energy_meV_per_magnetic_atom": 7.6}, {"order": "spins opposed in none of the Co–Co pairs at 4.72 Å and all at 6.33 Å", "energy_meV_per_magnetic_atom": 8.8}]}, "ground_state": {"method": "r²SCAN+U", "program": "dft", "energy_above_hull_meV_per_atom": 147}, "notes_on_the_results": {"notes": ["By their coarse meshes of k-points, the list's energies can be several meV off.", "The magnetic order is undecided, since the lowest states are too close to rank with confidence. One of them has a net moment of 3.0 μB per formula unit, and the values are for another. Spins are opposed in all of the Co–Co pairs at 4.72 Å and in none at 6.33 Å. The spins form alternating (010) layers, 3.4 Å apart.", "This is the lowest state found from 16 collinear starts. The list's distances and energies, per Co, are from rougher runs with fewer k-points, on one structure close to the final one. With the two compared states relaxed and with the full k-points, this state lies 2.7 meV per Co below parallel spins. The list leaves out further states, from +19.5 up.", "The electrons with a U may settle in several states, and this is the lowest that a search found in this cell.", "The crystal comes out as a metal with its U, which suits insulators: a U favours moments, and an order of charges or orbitals that would open a gap can be missed."]}}